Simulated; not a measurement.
{"formula": "IrCu2Zn2", "space_group": "C2/c", "property": "Mössbauer parameters", "of": {"nucleus": "193Ir"}, "method": {"name": "r²SCAN", "program": "dft", "known_error": "These runs use's own PAW data, which differ from the ground state's."}, "notes": ["Spin–orbit coupling is left out, which can move the gradients at and beside Ir. In our tests it moved some heavy elements' by next to nothing, and Bi's in Bi₂Se₃ by over half."], "structure": {"cell": {"a": 8.804, "b": 4.664, "c": 6.773, "beta": 112.52}, "sites": [["Ir", "4e", 0, 0.1665, 0.25], ["Cu", "8f", 0.1001, 0.3399, 0.9495], ["Zn", "8f", 0.197, 0.1612, 0.6498]], "relaxed_in": "r²SCAN", "starting_structure": "a calculated one from the Alexandria database"}, "values": {"sites": {"Ir": {"isomer_shift_mm_per_s": -0.31, "quadrupole_splitting_mm_per_s": 1.28, "Vzz_1e21_V_per_m2": 8.01, "asymmetry": 0.45, "Vzz_axis": "towards a neighbouring Zn"}}}, "ground_state": {"method": "r²SCAN", "program": "dft", "energy_above_hull_meV_per_atom": 65, "magnetic_order": "none"}, "notes_on_the_results": {"notes": ["The parameters are for atoms at rest. Velocities are for the γ ray of 73 keV. The splitting has the sign of eQVzz, for the ground level's tabulated quadrupole moment Q of +751 mb (Stone, IAEA, INDC(NDS)-0833, 2021).", "By Löwdin's projections in the DFT code, Ir's d orbitals hold 8.57 electrons, and dxy + dx²−y² − (dxz + dyz)/2 − dz² is +0.01, with z along the axis of Vzz. These counts move charge from anions to cations, so they compare only between sites with like neighbours, and to about 0.03 electron. A positive imbalance makes Vzz more positive, but uneven p orbitals, which aren't counted, often outweigh it.", "The isomer shift is against Ir metal, from the density at the nucleus by a straight line that is fitted to the measured shifts of 7 sites. So few sites make the known error itself unsure, and five of them are complex ions, which we calculated in salts of our own choice."]}, "run_times": {"this_property": ["r²SCAN single point with electric field gradients (10 atoms, 3,200 k-points): 47 s on 16 vCPUs (Intel Xeon).", "r²SCAN single point with electric field gradients on a coarser k-mesh as a check (10 atoms, 1,568 k-points): 2.7 min on 4 vCPUs (Intel Xeon).", "r²SCAN single point (10 atoms, 720 k-points): 17 s on 16 vCPUs (AMD EPYC).", "Together these used 28 vCPU-minutes."]}}